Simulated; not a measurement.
{"series": "H on S's site in different crystals", "what_changes": "the host, in order of its band gap", "about": "These values are gathered from the members' own records, and the series may have further members that aren't given here. A pair of members is compared in the methods that have both. The methods disagree on it if two put it in opposite orders, each by more than any stated margin, and it's otherwise too close to tell if one is within that margin. Signs are counted likewise. A percentage is null where the mean size is within the margin. Agreement between methods doesn't show that they're right.", "quantities": [{"quantity": "the donor level, at which it stops being positive, in eV below the conduction-band bottom", "methods_and_checks": ["Each member is one guest atom in a supercell at one k-point, corrected for the cell's size, and usually by a larger cell in r²SCAN, which in narrow gaps has four. With VASP its structures were searched for in PBEsol and relaxed in r²SCAN, with rVV10 where that is named. The hybrids HSE06 and DD-RSH-CAM, in our DFT code, start mainly from those and from each other's, and r²SCAN's levels are set against HSE06's band edges, so the three aren't independent. Spin–orbit coupling is left out. Where an element has several sites, members may be on different ones. A value that isn't settled is left out, and the members' own records have further doubts. On 104 measured levels r²SCAN was 14% of the gap off on average, which passed our mark. It missed on 3d metals on a site and in Ge. On 105 measured levels HSE06 was 13% of the gap off on average, which passed our mark. It missed on 3d metals on a site, on interstitials and in Ge. On 98 measured levels DD-RSH-CAM was 16% of the gap off on average, which passed our mark. It missed on 3d metals on a site, on interstitials, in Ge, on single acceptors, on interstitial hydrogen and on 3d metals. The tests of the method as it's run here weren't blind: the calculation, and our rules for which values count, were refined after results on those cases had been seen, though nothing was fitted to them. In earlier blind tests against measurement, all three passed our mark on hydrogen and missed it on single donors, and r²SCAN passed it on 3d metals and missed it on single acceptors. A level in the gap is never negative, so the tally of signs says nothing here."], "members": [{"member": "PbS (Fm-3m)", "note": "A hydrogen-like model gives it in each method.", "r²SCAN+rVV10": 0.0, "HSE06": 0.0, "DD-RSH-CAM": 0.0}, {"member": "MoS2 (P6_3/mmc)", "r²SCAN+rVV10": 1.14, "HSE06": 1.16, "DD-RSH-CAM": 1.19}, {"member": "MoS2 (R3m)", "r²SCAN+rVV10": 1.11, "HSE06": 1.15, "DD-RSH-CAM": 1.17}, {"member": "Ge4Se3S (P-1)", "note": "It is (+1/−1) in each method.", "r²SCAN+rVV10": 0.71, "HSE06": 0.65, "DD-RSH-CAM": 0.6}, {"member": "WS2 (P6_3/mmc)", "r²SCAN+rVV10": 1.18, "HSE06": 1.28, "DD-RSH-CAM": 1.26}, {"member": "HfS2 (P-3m1)", "note": "A hydrogen-like model gives it in r²SCAN+rVV10. A spread carrier makes it less sure in HSE06. It isn't settled in DD-RSH-CAM.", "r²SCAN+rVV10": 0.02, "HSE06": 0.13}, {"member": "Sb2S3 (Pnma)", "note": "It is (+1/−1) in each method.", "r²SCAN+rVV10": 0.57, "HSE06": 0.49, "DD-RSH-CAM": 0.5}, {"member": "CdS (F-43m)", "note": "A hydrogen-like model gives it in each method.", "r²SCAN": 0.03, "HSE06": 0.03, "DD-RSH-CAM": 0.03}, {"member": "CdS (P6_3mc)", "note": "It is (+1/−1) in r²SCAN+rVV10 and DD-RSH-CAM. A hydrogen-like model gives it in HSE06.", "r²SCAN+rVV10": 0.22, "HSE06": 0.03, "DD-RSH-CAM": 0.16}, {"member": "Zn4SeS3 (P-43m)", "note": "It is (+1/−1) in each method.", "r²SCAN": 0.89, "HSE06": 0.81, "DD-RSH-CAM": 1.09}, {"member": "ZnS (F-43m)", "note": "It is (+1/−1) in each method.", "r²SCAN": 0.91, "HSE06": 0.82, "DD-RSH-CAM": 1.09}], "agreement": {"margin": 0.05, "all methods": {"on_each_member's_sign": {"agree": 7, "disagree": 0, "too_close_to_tell": 4}, "on_each_pair's_order": {"agree": 44, "disagree": 1, "too_close_to_tell": 7}}, "DD-RSH-CAM against HSE06": {"on_each_member's_sign": {"agree": 7, "disagree": 0, "too_close_to_tell": 3}, "on_each_pair's_order": {"agree": 40, "disagree": 0, "too_close_to_tell": 5}, "mean_difference": 0.067, "mean_absolute_difference_as_percent_of_the_mean_size": 12.6, "mean_absolute_difference_in_changes_between_members_as_percent_of_their_mean_size": 22.0}, "r²SCAN+rVV10 against HSE06": {"on_each_member's_sign": {"agree": 5, "disagree": 0, "too_close_to_tell": 3}, "on_each_pair's_order": {"agree": 23, "disagree": 1, "too_close_to_tell": 4}, "mean_difference": 0.0075, "mean_absolute_difference_as_percent_of_the_mean_size": 12.3, "mean_absolute_difference_in_changes_between_members_as_percent_of_their_mean_size": 18.6}, "r²SCAN against HSE06": {"on_each_member's_sign": {"agree": 2, "disagree": 0, "too_close_to_tell": 1}, "on_each_pair's_order": {"agree": 2, "disagree": 0, "too_close_to_tell": 1}, "mean_difference": 0.0567, "mean_absolute_difference_as_percent_of_the_mean_size": 10.2, "mean_absolute_difference_in_changes_between_members_as_percent_of_their_mean_size": 11.4}}}, {"quantity": "the acceptor level, at which it turns negative, in eV above the valence-band top", "methods_and_checks": ["Each member is one guest atom in a supercell at one k-point, corrected for the cell's size, and usually by a larger cell in r²SCAN, which in narrow gaps has four. With VASP its structures were searched for in PBEsol and relaxed in r²SCAN, with rVV10 where that is named. The hybrids HSE06 and DD-RSH-CAM, in our DFT code, start mainly from those and from each other's, and r²SCAN's levels are set against HSE06's band edges, so the three aren't independent. Spin–orbit coupling is left out. Where an element has several sites, members may be on different ones. A value that isn't settled is left out, and the members' own records have further doubts. On 104 measured levels r²SCAN was 14% of the gap off on average, which passed our mark. It missed on 3d metals on a site and in Ge. On 105 measured levels HSE06 was 13% of the gap off on average, which passed our mark. It missed on 3d metals on a site, on interstitials and in Ge. On 98 measured levels DD-RSH-CAM was 16% of the gap off on average, which passed our mark. It missed on 3d metals on a site, on interstitials, in Ge, on single acceptors, on interstitial hydrogen and on 3d metals. The tests of the method as it's run here weren't blind: the calculation, and our rules for which values count, were refined after results on those cases had been seen, though nothing was fitted to them. In earlier blind tests against measurement, all three passed our mark on hydrogen and missed it on single donors, and r²SCAN passed it on 3d metals and missed it on single acceptors. A level in the gap is never negative, so the tally of signs says nothing here."], "members": [{"member": "PbS (Fm-3m)", "note": "None is counted, though there may be one, in each method."}, {"member": "MoS2 (P6_3/mmc)", "r²SCAN+rVV10": 0.8, "HSE06": 0.59, "DD-RSH-CAM": 0.58}, {"member": "MoS2 (R3m)", "r²SCAN+rVV10": 0.76, "HSE06": 0.54, "DD-RSH-CAM": 0.54}, {"member": "Ge4Se3S (P-1)", "note": "It is (+1/−1) in each method.", "r²SCAN+rVV10": 0.74, "HSE06": 0.82, "DD-RSH-CAM": 0.81}, {"member": "WS2 (P6_3/mmc)", "r²SCAN+rVV10": 0.98, "HSE06": 0.88, "DD-RSH-CAM": 0.92}, {"member": "HfS2 (P-3m1)", "note": "None is counted, though there may be one, in r²SCAN+rVV10 and HSE06. It isn't settled in DD-RSH-CAM."}, {"member": "Sb2S3 (Pnma)", "note": "It is (+1/−1) in each method.", "r²SCAN+rVV10": 1.26, "HSE06": 1.34, "DD-RSH-CAM": 1.31}, {"member": "CdS (F-43m)", "note": "None was found in r²SCAN and HSE06.", "DD-RSH-CAM": 2.67}, {"member": "CdS (P6_3mc)", "note": "It is (+1/−1) in r²SCAN+rVV10 and DD-RSH-CAM. None was found in HSE06.", "r²SCAN+rVV10": 2.01, "DD-RSH-CAM": 2.65}, {"member": "Zn4SeS3 (P-43m)", "note": "It is (+1/−1) in each method.", "r²SCAN": 2.14, "HSE06": 2.22, "DD-RSH-CAM": 2.62}, {"member": "ZnS (F-43m)", "note": "It is (+1/−1) in each method.", "r²SCAN": 2.47, "HSE06": 2.55, "DD-RSH-CAM": 3.0}], "agreement": {"margin": 0.05, "all methods": {"on_each_member's_sign": {"agree": 8, "disagree": 0}, "on_each_pair's_order": {"agree": 23, "disagree": 1, "too_close_to_tell": 2}}, "HSE06 against DD-RSH-CAM": {"on_each_member's_sign": {"agree": 7, "disagree": 0}, "on_each_pair's_order": {"agree": 20, "disagree": 0, "too_close_to_tell": 1}, "mean_difference": -0.12, "mean_absolute_difference_as_percent_of_the_mean_size": 9.6, "mean_absolute_difference_in_changes_between_members_as_percent_of_their_mean_size": 19.3}, "r²SCAN+rVV10 against DD-RSH-CAM": {"on_each_member's_sign": {"agree": 6, "disagree": 0}, "on_each_pair's_order": {"agree": 12, "disagree": 1, "too_close_to_tell": 2}, "mean_difference": -0.0433, "mean_absolute_difference_as_percent_of_the_mean_size": 18.5, "mean_absolute_difference_in_changes_between_members_as_percent_of_their_mean_size": 41.1}, "r²SCAN against DD-RSH-CAM": {"on_each_member's_sign": {"agree": 2, "disagree": 0}, "on_each_pair's_order": {"agree": 1, "disagree": 0}, "mean_difference": -0.505, "mean_absolute_difference_as_percent_of_the_mean_size": 18.0, "mean_absolute_difference_in_changes_between_members_as_percent_of_their_mean_size": 13.2}}}, {"quantity": "formation energy from the elements at 0 K, with the Fermi level in mid-gap, in eV", "methods_and_checks": ["The guest comes from its element at 0 K, and any atom that it replaces returns to its own, so no compound limits their chemical potentials. The Fermi level is in the middle of HSE06's gap, and each method has its own lowest charge there. The elements have r²SCAN's structures and magnetic orders in each method, but for weak moments and moves worth under 0.05 eV, and any change that r²SCAN found in a larger supercell is added in each. Unless it's noted otherwise, the r²SCAN and rev-vdW-DF2 values are VASP's, shifted by our DFT code's difference from it on single points in r²SCAN. The HSE06 value comes from the same code and supercells as its levels, with no dispersion forces. The rev-vdW-DF2 value comes from single points in VASP on r²SCAN's structures and spins, at each charge within 0.5 eV of the lowest in r²SCAN. HSE06's and rev-vdW-DF2's formation energies haven't been checked against measurements."], "members": [{"member": "PbS (Fm-3m)", "r²SCAN+rVV10": 2.33, "HSE06": 2.04, "rev-vdW-DF2": 2.32}, {"member": "MoS2 (P6_3/mmc)", "note": "The charge in mid-gap is 0 in r²SCAN+rVV10, −1 in HSE06, 0 in rev-vdW-DF2.", "r²SCAN+rVV10": 2.72, "HSE06": 2.51, "rev-vdW-DF2": 2.78}, {"member": "MoS2 (R3m)", "note": "The charge in mid-gap is 0 in r²SCAN+rVV10, −1 in HSE06, 0 in rev-vdW-DF2.", "r²SCAN+rVV10": 2.71, "HSE06": 2.49, "rev-vdW-DF2": 2.77}, {"member": "Ge4Se3S (P-1)", "r²SCAN+rVV10": 2.48, "HSE06": 2.26, "rev-vdW-DF2": 2.34}, {"member": "WS2 (P6_3/mmc)", "r²SCAN+rVV10": 3.05, "HSE06": 2.95, "rev-vdW-DF2": 3.05}, {"member": "HfS2 (P-3m1)", "r²SCAN+rVV10": 2.23, "HSE06": 1.98, "rev-vdW-DF2": 2.09}, {"member": "Sb2S3 (Pnma)", "r²SCAN+rVV10": 1.28, "HSE06": 1.05, "rev-vdW-DF2": 1.4}, {"member": "CdS (F-43m)", "r²SCAN": 2.33, "HSE06": 2.19, "rev-vdW-DF2": 2.21}, {"member": "CdS (P6_3mc)", "r²SCAN+rVV10": 2.47, "HSE06": 2.23, "rev-vdW-DF2": 2.23}, {"member": "Zn4SeS3 (P-43m)", "r²SCAN": 3.13, "HSE06": 2.97, "rev-vdW-DF2": 3.0}, {"member": "ZnS (F-43m)", "r²SCAN": 3.32, "HSE06": 3.16, "rev-vdW-DF2": 3.16}], "agreement": {"margin": 0.1, "all methods": {"on_each_member's_sign": {"agree": 11, "disagree": 0}, "on_each_pair's_order": {"agree": 46, "disagree": 1, "too_close_to_tell": 8}}, "rev-vdW-DF2 against HSE06": {"on_each_member's_sign": {"agree": 11, "disagree": 0}, "on_each_pair's_order": {"agree": 46, "disagree": 1, "too_close_to_tell": 8}, "mean_difference": 0.138, "mean_absolute_difference_as_percent_of_the_mean_size": 5.9, "mean_absolute_difference_in_changes_between_members_as_percent_of_their_mean_size": 22.9}, "r²SCAN+rVV10 against HSE06": {"on_each_member's_sign": {"agree": 8, "disagree": 0}, "on_each_pair's_order": {"agree": 25, "disagree": 0, "too_close_to_tell": 3}, "mean_difference": 0.22, "mean_absolute_difference_as_percent_of_the_mean_size": 10.1, "mean_absolute_difference_in_changes_between_members_as_percent_of_their_mean_size": 9.2}, "r²SCAN against HSE06": {"on_each_member's_sign": {"agree": 3, "disagree": 0}, "on_each_pair's_order": {"agree": 3, "disagree": 0}, "mean_difference": 0.153, "mean_absolute_difference_as_percent_of_the_mean_size": 5.5, "mean_absolute_difference_in_changes_between_members_as_percent_of_their_mean_size": 2.1}}}]}